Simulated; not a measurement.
{"formula": "BaClF", "space_group": "P4/nmm", "property": "the elastic constants, and the bulk, shear and Young's moduli", "method": {"name": "small strains, starting from the crystal as relaxed in PBEsol", "program": "our DFT code", "run_in": "PBEsol", "as_run": ["Our DFT code strained the relaxed crystal, in PBEsol."], "in_general": "The cell is strained slightly along each independent direction, its atoms are relaxed, and the elastic constants are read from the stresses, in the ground state's own method and magnetic order. The moduli are Hill's means for a dense polycrystal at 0 K. They say how a perfect crystal gives at first, and nothing of when it yields or breaks. Our DFT code, VASP or ABINIT gives the forces and stresses, and our own scripts fit the constants to them. Outside our DFT code they also relax the atoms, and they correct VASP's stress for its cutoff."}, "notes": ["Our DFT code strained the relaxed crystal, in PBEsol."], "structure": {"origin_choice": 2, "cell": {"a": 4.344, "c": 7.165}, "sites": [["Ba", "2c", 0.25, 0.25, 0.2054], ["Cl", "2c", 0.25, 0.25, 0.6477], ["F", "2a", 0.75, 0.25, 0]], "relaxed_in": "PBEsol", "starting_structure": "a measured one from the Crystallography Open Database"}, "values": {"bulk_modulus_in_GPa": 48, "shear_modulus_in_GPa": 21, "Young's_modulus_in_GPa": 54}, "notes_on_the_results": {"notes": ["Elastic constants in GPa (atoms relaxed under strains of about 1%, x along a and y in the plane of a and b): C₁₁ = 77.7, C₁₂ = 27.4, C₁₃ = 38.2, C₃₃ = 67.3, C₄₄ = 20.5, C₆₆ = 24.3.", "A polycrystal, by Hill's mean: bulk modulus 47.8 GPa, shear modulus 20.6 GPa, Young's modulus 54.1 GPa, Poisson's ratio 0.31."]}, "run_times": {"this_calculation": ["Our DFT code, PBEsol relaxation in a fixed cell for the elastic constants, 5 runs (6 atoms, 128 k-points): from 3 s (1 step) to 11 s (4 steps) on 4 vCPUs, summing to 39 s."]}}